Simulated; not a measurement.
{"formula": "PbIn2PaBr8", "space_group": "P2/m", "property": "band gap", "method": {"name": "HSE06, without phonons or spin–orbit coupling", "program": "dft", "known_error": "We have no test on such magnets, and in our tests on four magnetic dioxides of actinides HSE06 missed the measured gap by 0.3 eV on average."}, "notes": ["The least direct gap is taken within one spin.", "Spin–orbit coupling, which is left out, splits a partly filled f shell, and may change this gap markedly.", "Coordinates of k are in the reciprocal axes of the conventional cell.", "The remaining notes are on the crystal's structure and ground state.", "Few compounds of Pa have been made, so a missing competing phase is likelier than usual.", "A partly filled 5f shell has several states in r²SCAN, and a calculation can end in one that is up to 0.1 eV per atom above the lowest, with another gap and another ranking of the magnetic orders.", "r²SCAN puts the filled 5f levels of protactinium too high and the empty ones too low, so the real gap may be much wider than r²SCAN's, as it was by 1.5 to 2 eV in our tests of three dioxides.", "r²SCAN+rVV10 can choose the wrong magnetic order, or give one to a crystal that really has none."], "caution": "The crystal's structure or ground state is in some doubt; see the notes after the results.", "structure": {"cell": {"a": 7.396, "b": 8.835, "c": 6.948, "beta": 93.95}, "sites": [["Pb", "1a", 0, 0, 0], ["In", "2l", 0.5, 0.2454, 0.5], ["Pa", "1b", 0, 0.5, 0], ["Br", "2m", 0.2318, 0, 0.3678], ["Br", "2n", 0.1917, 0.5, 0.3525], ["Br", "4o", 0.2325, 0.2675, 0.8783]], "relaxed_in": "r²SCAN+rVV10", "starting_structure": "a calculated one from the Alexandria database"}, "values": {"band_gap_eV": 2.82, "gap_type": "between opposite spins", "valence_top_at": "zone-boundary point k = (0.5, 0.5, 0)", "conduction_bottom_at": "zone-boundary point k = (0.5, 0, 0)", "least_direct_gap_eV": 2.88, "least_direct_gap_at": "zone-boundary point k = (0.5, 0, 0)", "band_gap_with_spin_orbit_eV": null}, "ground_state": {"method": "r²SCAN+rVV10", "program": "dft", "energy_above_hull_meV_per_atom": 68, "band_gap_eV": 1.16, "band_gap_with_spin_orbit_eV": 0.93, "magnetic_order": "ferromagnetic", "kind_of_order_is_decided_in_this_method": false}, "notes_on_the_results": {"notes": ["The valence top is in the minority spin, and the conduction bottom in the other.", "HSE06 with spin–orbit coupling isn't set up here for magnets. The change that the coupling makes in r²SCAN+rVV10 would leave a gap of 2.59 eV, but what it does to this partly filled shell there needn't hold in HSE06.", "The remaining notes are on the crystal's structure and ground state.", "The ground state's moments on protactinium are the spins alone, without the orbital moments that spin–orbit coupling brings. The real moments on protactinium, and their order, may be quite different, or they may vanish.", "The magnetic order is undecided, since the lowest states are too close to rank with confidence."]}, "run_times": {"this_property": ["HSE06 single point with band energies, 2 runs (12 atoms, 20 k-points, bands at 8 k-points, spin-polarised): 10 to 12 min each on 16 vCPUs (Intel Xeon).", "PBEsol+U single point, 2 runs (12 atoms, 8 k-points, spin-polarised): 19 to 35 s each on 4 vCPUs (Intel Xeon).", "PBEsol+U search for the lowest filling of the orbitals (12 atoms, 8 k-points, spin-polarised, light settings): 64 s on 4 vCPUs (Intel Xeon).", "Together these used 6.1 vCPU-hours."]}}